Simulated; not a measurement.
{"formula": "BaEuSn", "space_group": "Pnma", "property": "electric field gradients and quadrupole couplings", "method": {"name": "r²SCAN", "program": "dft", "known_error": "In our tests on 74 crystals, none a known magnet or with a U, 83 quadrupole couplings lay typically 10% from the measured ones, but small ones can be far off, and in four salts with nearly degenerate d orbitals Fe's Mössbauer splittings were mostly 1.6 to 3 times too large."}, "notes": ["The gradients are for atoms at rest. Vzz is the tensor's principal value of largest size. A coupling is the size of eQVzz/h, for the isotope's tabulated quadrupole moment Q (Stone, IAEA, INDC(NDS)-0833, 2021).", "Spin–orbit coupling is left out, which can move the gradients at and beside Eu and Sn. In our tests it moved some heavy elements' by next to nothing, and Bi's in Bi₂Se₃ by over half.", "We haven't compared a gradient at Eu with measurement, so the known error doesn't cover it.", "The gradients are those of the magnetic state, whose order, uneven filling of the orbitals or slight distortion can give a site a gradient or an asymmetry that the structure's symmetry forbids. Where it makes a site's atoms differ, the largest is given. An NQR line leaves out the hyperfine field of that order, which would split it.", "The remaining notes are on the crystal's structure and ground state.", "r²SCAN puts Eu's filled 4f levels too high, which narrows the gap of a compound of divalent Eu or closes it, and its volume can be 5% too small.", "r²SCAN can choose the wrong magnetic order, or give one to a crystal that really has none."], "caution": "Some of these results are doubtful; see the notes after them.", "values": {"sites": {"Ba": {"Vzz_1e21_V_per_m2": 6.55, "asymmetry": 0.47, "Vzz_axis": "at 19° to its shortest bond (to Sn)", "isotope": "137Ba", "quadrupole_coupling_size_MHz": 37.4, "highest_NQR_line_MHz": 19.4}, "Eu": {"Vzz_1e21_V_per_m2": 2.92, "asymmetry": 0.08, "isotope": "151Eu", "quadrupole_coupling_size_MHz": 63.7, "highest_NQR_line_MHz": 19.1}, "Sn": {"Vzz_1e21_V_per_m2": -1.76, "asymmetry": 0.88}}}, "structure": {"cell": {"a": 8.934, "b": 5.384, "c": 9.937}, "sites": [["Ba", "4c", 0.0222, 0.25, 0.1813], ["Eu", "4c", 0.144, 0.25, 0.5755], ["Sn", "4c", 0.2697, 0.25, 0.8922]], "relaxed_in": "r²SCAN", "starting_structure": "a calculated one from the Alexandria database"}, "ground_state": {"method": "r²SCAN", "program": "dft", "energy_above_hull_meV_per_atom": 0, "magnetic_order": "antiferromagnetic"}, "notes_on_the_results": {"notes": ["Where the asymmetry is near 1, Vzz's sign and axis say little.", "The remaining notes are on the crystal's structure and ground state.", "In r²SCAN, a gap as narrow as this crystal's is often half the real one, or less."]}, "run_times": {"this_property": ["r²SCAN single point with electric field gradients, 2 runs (12 atoms, spin-polarised): 83 s (200 k-points) and 87 s (400 k-points) on 16 vCPUs."]}}